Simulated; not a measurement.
{"formula": "NaAgCdF4", "space_group": "Imma", "property": "band gap", "method": {"name": "HSE06, without phonons or spin–orbit coupling, but for the values that name the coupling", "program": "dft", "known_error": "In our tests on 80 compounds of Cu or Ag, HSE06 missed the measured gap by 0.35 eV on average, and was usually too narrow."}, "notes": ["The change that spin–orbit coupling makes to the gap is from HSE06 made self-consistent with it.", "Coordinates of k are in the reciprocal axes of the conventional cell."], "values": {"band_gap_eV": 3.57, "gap_type": "indirect", "valence_top_at": "zone-boundary point k = (0.5, 0, 0.5)", "conduction_bottom_at": "Γ", "least_direct_gap_eV": 3.62, "least_direct_gap_at": "Γ", "band_gap_with_spin_orbit_eV": 3.45, "gap_type_with_spin_orbit": "indirect, but nearly direct", "least_direct_gap_with_spin_orbit_eV": 3.47}, "structure": {"cell": {"a": 6.537, "b": 7.004, "c": 9.614}, "sites": [["Na", "4c", 0.25, 0.25, 0.25], ["Ag", "4e", 0, 0.25, 0.6527], ["Cd", "4a", 0, 0, 0], ["F", "8h", 0, 0.0311, 0.2266], ["F", "8i", 0.2199, 0.25, 0.0066]], "relaxed_in": "r²SCAN", "starting_structure": "a calculated one from the Alexandria database"}, "ground_state": {"method": "r²SCAN", "program": "dft", "energy_above_hull_meV_per_atom": 53, "band_gap_eV": 2.07, "magnetic_order": "none"}, "run_times": {"this_property": ["HSE06 single point with band energies (14 atoms, 48 k-points, bands at 3 k-points): 20 s on 16 vCPUs (Intel Xeon).", "r²SCAN+SOC single point with band energies (14 atoms, 3×3×3 k-mesh, with a search for the band edges over many further k-points): 12 s on 16 vCPUs (Intel Xeon).", "HSE06+SOC single point (14 atoms, 48 k-points): 3.6 min on 16 vCPUs (Intel Xeon).", "Together these used 66 vCPU-minutes."]}}